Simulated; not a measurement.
{"formula": "FeF2", "space_group": "P4_2/mnm", "property": "a structure, formation energy and energy above competing phases from up to four learned potentials", "method": {"name": "a look by learned potentials, starting from the crystal as relaxed in r²SCAN+U (U = 2.5 eV on Fe)", "program": "UPET 0.3.1; MACE 0.3.16; ASE 3.30", "run_in": "the learned potential PET-OMATPES", "as_run": ["Learned potentials relaxed the crystal again, with its symmetry kept, so the structure and all values here come from their relaxations and not from DFT's. They give no moments and no gap. This is PET-OMATPES's structure."], "in_general": "Up to four learned potentials, and not DFT, relax the crystal, its elements and its likeliest competing phases: PET-MAD 1.6 and PET-OMATPES, which learned r²SCAN, and PET-OMat and MACE-MPA-0, which learned PBE. The first that suits it gives the values. None has dispersion or tells magnetic orders apart. For nine in ten dense, nonmagnetic crystals, volume was within 1% of r²SCAN's, and energy above competing phases within 25 meV per atom. ASE relaxes each structure, and our own scripts compare their energies. A gas is taken as a solid, with a fixed correction to r²SCAN's gas in the potentials that learned that functional."}, "notes": ["potential | learned from | space group | volume (Å³ per atom) | formation energy (eV per atom) | height above the lowest mixture (meV per atom)", "PET-OMATPES learned plain r²SCAN, with no Hubbard U and no fitted references, so its energies aren't on the scale of a ground state in r²SCAN+U.", "Fixed settings of the potentials' relaxations of a crystal and its competing phases, unless a run says otherwise: BFGS moves the atoms and the cell together, in steps of up to 0.15 Å, until the forces are under 0.003 eV/Å or ten energies in a row lie within 0.04 meV per atom. It stops after 300 steps, or fewer in a cell of over 20 atoms, and has then settled only if its energy moved by under 2 meV per atom in the last fifth of those steps."], "structure": {"cell": {"a": 4.704, "c": 3.322}, "sites": [["Fe", "2a", 0, 0, 0], ["F", "4f", 0.3007, 0.3007, 0]], "relaxed_in": "r²SCAN+U (U = 2.5 eV on Fe)", "starting_structure": "a measured one from the Crystallography Open Database"}, "values": {"volume_in_a_learned_potential_at_its_own_relaxed_structure_in_Å³_per_atom": 12.02, "formation_energy_in_a_learned_potential_at_its_own_relaxed_structures_in_eV_per_atom": -2.358, "energy_above_competing_phases_in_a_learned_potential_at_its_own_relaxed_structures_in_meV_per_atom": -78}, "notes_on_the_results": {"notes": ["Learned potentials relaxed the crystal again, with its symmetry kept, so the structure and all values here come from their relaxations and not from DFT's. They give no moments and no gap. This is PET-OMATPES's structure.", "Relaxed FeF₂: space group P4_2/mnm, 6 atoms in the primitive cell, 12.02 Å³ per atom, 4.32 g/cm³", "{\"group\": \"P4_2/mnm\", \"cell\": {\"a\": 4.651, \"c\": 3.335}, \"sites\": [[\"Fe\", \"2a\", 0, 0, 0], [\"F\", \"4f\", 0.3022, 0.3022, 0]]}", "Neighbours: Fe has 6 F (2 at 1.99 and 4 at 2.11 Å) [FeF₆ octahedron, angles 76 to 104°]. F has 3 Fe (1 at 1.99 and 2 at 2.11 Å). The shortest Fe–Fe distance is 3.33 Å.", "PET-OMATPES | r²SCAN | P4_2/mnm | 12.02 | −2.358 | −78", "PET-OMat | PBE | P4_2/mnm | 12.80 | not given | not given", "MACE-MPA-0 | PBE | P4_2/mnm | 12.95 | not given | not given", "Each potential's energies are on its own scale. It relaxed the elements too, and the listed phases that were likeliest to compete: 4 compounds of other formulas. In PET-OMATPES the energy above these competing phases is −78 meV per atom, which is the height above the mixture.", "PET-MAD is left out, since it learned from calculations without spin. PET-OMat and MACE-MPA-0 learned the oxides and fluorides of Fe with a Hubbard U and the metal without, so those energies can't be compared. Given the above, the following numbers count as no result, and can be far off. PET-MAD gave a volume of 10.39 Å³ per atom, a formation energy of −2.169 eV per atom and a height of −75 meV per atom above the lowest mixture. PET-OMat gave a formation energy of −1.526 eV per atom and a height of 11 meV per atom above the lowest mixture. MACE-MPA-0 gave a formation energy of −1.439 eV per atom and a height of 92 meV per atom above the lowest mixture.", "In each potential, the lowest mixture is 89% FeF₃ (space group R-3c) and 11% elemental Fe (space group Im-3m), by atoms.", "Relaxing the crystal took 11 steps in PET-OMATPES (from PET-OMat's result), 12 steps in PET-OMat and 9 steps in MACE-MPA-0."]}, "run_times": {"this_calculation": ["The learned potentials MACE-MPA-0, PET-MAD, PET-OMat and PET-OMATPES, relaxation in each, 9 runs: from 18 s (16 atoms) to 29 s (12 atoms) on 4 vCPUs (AMD EPYC), summing to 3.4 min."]}}